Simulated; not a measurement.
{"formula": "MnTe", "space_group": "F-43m", "property": "phonon spectrum", "method": {"name": "harmonic phonons by finite displacements in r²SCAN+rVV10", "program": "The DFT code for the forces and phonopy 4.13 for the dynamical matrices, with our own scripts for the force constants, their interpolation and the sums", "known_error": "In our tests of r²SCAN on magnetic insulators, mostly with a U, the highest optical frequency at Γ, without any longitudinal shift, was typically 1% from the measured one and at worst 35% (17 crystals), and the entropy, which lacks the spins' part, up to 22% too low (4). Those tests had phonopy's usual interpolation, and not this one, which hasn't been tested against measurement. It's least sure for the softest sound waves, which it can make too stiff or too soft, and so for the displacements, above all in layers, chains or molecules."}, "notes": ["The force constants are from frozen waves at 6 distinct wavevectors, on a superlattice that is at least 8 Å across. One further wave was calculated apart, and the interpolation doesn't use it.", "In its magnetic state the force constants repeat in a cell 2 times the primitive one, in which modes are counted.", "The LO–TO splitting is from Born charges and ε∞ found by perturbation theory with PBEsol+U, on the crystal as relaxed in PBEsol+U, with a U of 3.9 eV on Mn, so the longitudinal modes and the highest frequency are less sure than the rest.", "The modes are counted in a larger cell than the crystal's primitive one, and each wave holds several of the crystal's own. So Γ, the zone's boundary and a wave that doubles the cell are here the larger cell's, and no frequency counts as the crystal's value at one of those.", "On a superlattice under 10 Å across the displacements may be off by 5% or more, since it has few of the long waves on which they rest.", "The sums over the modes are given whether or not the crystal survives to each temperature, and leave out anharmonicity, thermal expansion and the spins' part.", "An instability between the calculated wavevectors could be missed, as could a weak one to a uniform strain.", "The Debye temperature is that of a Debye spectrum with the same mean frequency, and can lie far from the usual one, which rests on the sound waves.", "Wavevectors q are in the reciprocal axes of the conventional cell.", "The values leave out spin–orbit coupling.", "The remaining notes are on the crystal's structure and ground state.", "Without a U, the gap in r²SCAN+rVV10 of a compound with moments on an open d shell can be several times too narrow.", "With spin–orbit coupling a gap in r²SCAN+rVV10 is usually too narrow, so it needn't be nearer the real one than the gap without.", "r²SCAN+rVV10 can choose the wrong magnetic order, or give one to a crystal that really has none."], "caution": "The crystal's structure or ground state is in some doubt; see the notes after the results.", "structure": {"cell": {"a": 6.272}, "sites": [["Mn", "4a", 0, 0, 0], ["Te", "4c", 0.25, 0.25, 0.25]], "relaxed_in": "r²SCAN+rVV10", "starting_structure": "a calculated one from the Open Quantum Materials Database"}, "values": {"has_imaginary_modes": false, "highest_frequency_cm-1": 218, "dispersion_in_the_larger_cell_cm-1": {"(ζ, 0, 0)": {"ζ = 0": [0, 0, 0, 46, 46, 126, 188, 188, 191, 192, 193, 217], "ζ = 1/4": [22, 23, 43, 52, 52, 123, 187, 188, 190, 191, 191, 213], "ζ = 1/2*": [32, 39, 56, 56, 84, 121, 182, 185, 188, 194, 194, 205], "ζ = 3/4*": [39, 48, 51, 52, 115, 124, 185, 186, 188, 192, 193, 196], "ζ = 1": [45, 45, 48, 48, 127, 127, 187, 187, 190, 190, 190, 190]}, "(ζ, ζ, 0)": {"ζ = 0": [0, 0, 0, 46, 46, 126, 188, 188, 191, 192, 193, 217], "ζ = 1/8*": [13, 19, 33, 46, 52, 124, 186, 188, 190, 192, 194, 215], "ζ = 1/4*": [23, 35, 45, 59, 62, 121, 184, 188, 190, 191, 195, 209], "ζ = 3/8*": [32, 42, 48, 61, 86, 114, 185, 189, 190, 190, 195, 201], "ζ = 1/2": [38, 38, 56, 56, 103, 103, 188, 188, 189, 189, 196, 196]}, "(ζ, ζ, ζ)": {"ζ = 0": [0, 0, 0, 46, 46, 126, 188, 188, 191, 192, 193, 217], "ζ = 1/8*": [13, 16, 44, 46, 51, 121, 187, 188, 190, 191, 195, 214], "ζ = 1/4*": [24, 28, 43, 55, 81, 114, 187, 189, 190, 190, 195, 206], "ζ = 3/8*": [32, 33, 38, 44, 106, 113, 189, 189, 190, 190, 195, 198], "ζ = 1/2": [34, 34, 35, 35, 114, 114, 190, 190, 190, 190, 195, 195]}}, "density_of_states": {"bin_width_cm-1": 20, "percent_of_modes": [1, 11, 20, 3, 3, 10, 2, 0, 0, 46, 4]}, "mean_frequency_cm-1": 128, "mean_frequency_by_element_cm-1": {"Mn": 155, "Te": 100}, "debye_temperature_of_the_mean_frequency_K": 245, "widest_gap_cm-1": 54, "branch_groups": [{"branches": 6, "range_cm-1": [0, 127], "kinetic_energy_percent": {"Te": 74, "Mn": 26}}, {"branches": 6, "range_cm-1": [181, 218], "kinetic_energy_percent": {"Mn": 74, "Te": 26}}], "zero_point_energy_meV_per_atom": 23.8, "vibrational_free_energy_meV_per_atom": {"50 K": 22, "100 K": 15, "200 K": -12, "298 K": -51, "600 K": -214, "1000 K": -490}, "vibrational_entropy_J_per_K_mol_atoms": {"50 K": 8.5, "100 K": 18.6, "200 K": 33.2, "298 K": 42.5, "600 K": 59.6, "1000 K": 72.3}, "isochoric_heat_capacity_J_per_K_mol_atoms": {"50 K": 10.9, "100 K": 18.3, "200 K": 22.9, "298 K": 24.0, "600 K": 24.7, "1000 K": 24.9}, "isochoric_specific_heat_at_298_K_J_per_g_K": 0.263, "mean_on_site_force_constant_N_per_m": {"Mn": 91, "Te": 104}, "rms_displacement_along_one_axis_at_298_K_Å": {"Mn": 0.153, "Te": 0.143}, "rms_displacement_along_one_axis_at_0_K_Å": {"Mn": 0.054, "Te": 0.045}}, "measured": ["Measured on MnTe (hexagonal, P63/mmc): Debye temperature 160 K.", "Measured on MnTe (P63/mmc): heat capacity 72.3 J/(mol K) (298.1 K, 99.57% pure, just below 307 K transition).", "Measured on MnTe (P63/mmc): heat capacity 17.4 cal/(mol K) (298 K).", "Measured on MnTe (P63/mmc): standard entropy 22.4 cal/(mol K) (polycrystal, 298.1 K, heat capacity extrapolated below 54 K, low-temperature calorimetry)."], "ground_state": {"method": "r²SCAN+rVV10", "program": "dft", "energy_above_hull_meV_per_atom": 29, "magnetic_order": "antiferromagnetic"}, "notes_on_the_results": {"notes": ["For the interpolation, each force constant, apart from the dipoles' part, which is summed by Ewald's method, is shared among its pair's periodic images, with weights that fall as the seventh power of their distance, and the shares are then adjusted to meet Born and Huang's conditions of rotational invariance and zero stress. That leaves the modes at the superlattice's own wavevectors as they were calculated.", "Calculated apart, the lowest mode is 22 cm⁻¹ at q = (1/4, 0, 0), where the interpolation gives 19.", "At Γ the optical modes are at 46 (×2), 126, 188 (×2), 191 (×2), 192 and 193 cm⁻¹. That is without the field of a longitudinal wave, with which the highest is 218 cm⁻¹.", "On the zone's boundary, where a wave doubles the cell, the lowest mode at each point is 34 cm⁻¹ at q = (1/2, 1/2, 1/2), 36 cm⁻¹ at q = (1/2, 0, 0), 38 cm⁻¹ at q = (1/2, 1/2, 0), 45 cm⁻¹ at q = (1, 0, 0) and 56 cm⁻¹ at q = (1, 1/2, 0). The softest has 69% of its kinetic energy on Te and 31% on Mn.", "The forces are those of its calculated antiferromagnetic order at 0 K.", "The dispersion's lines are in the reciprocal axes of the conventional cell, and run from Γ up to the wave that doubles the cell in which modes are counted, so each point also has the modes that are folded onto it. A point with * is interpolated, which is least sure for the lowest branches, and can make a real mode imaginary, or an imaginary one real. At ζ = 0 the longitudinal modes have their shift for that direction. On a superlattice under 10 Å across, a low mode with * can be off by half or more, as one was in our test of HfVGe. The moments make some equivalent directions unlike. Each line is only one of those, and its indices don't say which.", "The remaining notes are on the crystal's structure and ground state.", "The crystal lies 29 meV per atom above another structure of this formula, one from our own calculations in space group P4/nmm.", "Another structure of this formula, a measured one (COD 1537607) in space group P6_3/mmc, lies 17 meV per atom below the crystal.", "In its magnetic order, a distortion strains the crystal by up to 0.4%, which is averaged out in the structure that is given."]}, "run_times": {"this_property": ["r²SCAN+rVV10 single point (8 atoms, 128 k-points, spin-polarised): 21 s on 4 vCPUs (AMD EPYC).", "r²SCAN+rVV10 single point, 21 runs (spin-polarised): from 12 s (8 atoms, 128 k-points) to 95 s (64 atoms, 12 k-points) on 16 vCPUs (AMD EPYC), summing to 12 min.", "PBEsol+U single point, 2 runs (8 atoms, spin-polarised): 8 s (36 k-points) and 12 s (147 k-points) on 4 vCPUs (AMD EPYC).", "PBEsol+U relaxation (8 atoms, 36 k-points, spin-polarised, 5 steps): 16 s on 4 vCPUs (AMD EPYC).", "PBEsol+U single point with band energies, 2 runs (8 atoms, 147 k-points, spin-polarised): 12 s (bands at 3 k-points) and 31 s (bands at 39 k-points) on 4 vCPUs.", "PBEsol+U DFPT permittivity and Born charges with their ground state (8 atoms, 75 k-points, further k-points of its own for the field's response, spin-polarised): 25 s on 16 vCPUs (AMD EPYC).", "phonopy, phonon spectrum and thermal properties from given force constants (4 atoms): 2 s on 4 vCPUs (AMD EPYC).", "phonopy, phonon spectrum and thermal properties from given force constants (4 atoms): 1 s on 1 vCPU (Intel Xeon).", "phonopy, phonon density of states from given force constants (4 atoms): 1 s on 1 vCPU (Intel Xeon).", "phonopy, phonon dispersion from given force constants (4 atoms): 1 s on 1 vCPU (Intel Xeon).", "Together these used 3.4 vCPU-hours."]}}